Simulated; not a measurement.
{"material": "an amorphous solid of 58.1% CaO, 27.1% Al₂O₃, 7.9% SiO₂, 6.9% MgO by moles", "nominal_atomic_percent": {"Al": 18.74, "Ca": 20.09, "Mg": 2.39, "O": 56.05, "Si": 2.73}, "how_its_cells_were_made": "The learned potential PET-MAD-S 1.6 cooled 6 melts of about 99 atoms (starting temperature 3300 to 3800 K) at 72 to 84 K/ps, with its pressure corrected to DFT's, to 45% of their starting temperature, and then to 300 K in a few ps. VASP, in r²SCAN+rVV10 without spin, then relaxed each glass's atoms and volume at 0 K. Springs kept the hot anions from pairing. So fast a quench leaves more disorder than a real glass has, and the composition may really crystallise or unmix.", "cell": "Number 5 of 6. One cell's values scatter about the glass's.", "atoms_in_the_cell": {"Al": 18, "Ca": 19, "Mg": 3, "O": 55, "Si": 3}, "structure": {"method": "A learned potential's quench, last relaxed in r²SCAN+rVV10 by our DFT code.", "cubic_cell_side_angstrom": 10.891, "positions_angstrom": {"Al": [[10.11, 5.51, 10.76], [7.18, 9.4, 9.02], [4.02, 1.62, 3.86], [5.45, 2.63, 8.74], [10.54, 9.78, 2.74], [5.14, 6.71, 2.36], [10.54, 2.23, 2.11], [2.16, 10.07, 4.46], [4.81, 8.06, 10.65], [1.67, 4.19, 1.08], [7.77, 5.71, 1.8], [10.35, 5.0, 3.1], [6.8, 8.61, 6.08], [3.87, 7.51, 5.08], [10.28, 10.17, 8.79], [2.31, 9.51, 10.61], [2.75, 4.51, 8.77], [3.57, 4.68, 3.86]], "Ca": [[6.52, 0.99, 6.33], [9.5, 2.57, 5.2], [9.1, 6.67, 8.04], [4.01, 10.13, 7.5], [5.24, 0.53, 0.38], [1.54, 1.67, 9.74], [4.71, 4.09, 0.91], [1.46, 7.67, 8.39], [7.88, 3.16, 10.52], [1.16, 5.28, 6.11], [1.86, 7.1, 2.7], [3.24, 2.27, 6.68], [10.29, 8.1, 5.3], [7.52, 8.58, 0.95], [5.13, 6.27, 8.04], [8.98, 0.28, 0.47], [7.1, 2.86, 2.96], [7.07, 5.89, 4.84], [5.1, 9.85, 3.12]], "Mg": [[1.97, 0.76, 1.77], [10.84, 8.23, 0.1], [10.4, 3.11, 8.24]], "O": [[8.6, 5.06, 3.22], [6.76, 9.75, 4.74], [1.16, 2.51, 1.16], [3.3, 3.1, 4.53], [3.54, 8.73, 9.56], [0.07, 0.52, 2.28], [8.75, 6.4, 0.56], [1.35, 0.48, 5.25], [10.62, 1.72, 6.84], [0.23, 6.17, 4.08], [7.1, 10.6, 10.27], [8.93, 9.03, 9.01], [6.25, 7.94, 9.58], [5.39, 7.47, 5.98], [4.85, 1.21, 7.99], [0.08, 6.89, 6.94], [6.51, 9.72, 7.42], [9.28, 4.1, 6.95], [5.65, 2.57, 10.43], [0.01, 6.71, 9.82], [8.18, 7.59, 6.01], [9.3, 9.78, 3.99], [4.13, 7.78, 3.35], [7.96, 1.15, 4.43], [0.97, 9.05, 3.67], [2.73, 4.81, 2.32], [9.73, 9.16, 1.33], [6.85, 7.07, 2.52], [10.21, 0.92, 9.49], [10.7, 3.31, 3.49], [6.88, 4.36, 1.2], [9.75, 4.12, 9.8], [3.04, 5.96, 4.98], [2.87, 6.07, 8.03], [7.2, 3.55, 5.5], [3.06, 0.16, 3.25], [4.66, 6.52, 0.66], [2.8, 0.26, 0.11], [4.36, 3.91, 8.24], [7.31, 10.55, 2.32], [5.17, 9.19, 1.02], [0.78, 9.51, 9.67], [7.08, 5.43, 7.43], [4.62, 0.83, 5.28], [10.79, 9.99, 7.09], [1.73, 8.47, 0.98], [8.93, 2.28, 1.46], [1.52, 3.52, 7.98], [0.17, 5.13, 1.38], [3.04, 9.0, 5.58], [2.03, 0.57, 7.74], [7.13, 2.83, 8.07], [5.18, 5.17, 3.34], [5.0, 1.94, 2.44], [2.59, 4.16, 10.49]], "Si": [[7.89, 10.54, 3.82], [0.73, 0.47, 6.74], [7.65, 3.99, 7.01]]}}, "density": {"method": "The volume that VASP's r²SCAN+rVV10 gave after the learned potential's quench.", "known_error": "It was 4% from the measured density (root mean square) in 45 oxide glasses and dense films.", "g_per_cm3": 2.94}, "thermal_conductivity": {"method": "Calculated by the harmonic theory of Allen and Feldman, in r²SCAN+rVV10 without spin, by our plane-wave PAW DFT code. That relaxed the cell's atoms again at its volume, to 0.003 eV/Å, and found its force constants by perturbation theory, at 500 eV and Γ. They were interpolated to 4×4×4 wavevectors, with the long-ranged forces of the Born charges. A mode's diffusivity sums its couplings to the others by the heat flux, and we gave that sum's delta function a Gaussian's standard deviation of 1.2 meV, which is four spacings of the lower half of the modes. The modes have Bose–Einstein statistics, and the structure is frozen at every temperature. Anharmonicity, the long free paths of sound waves, any electrons' heat and a film's interfaces are left out.", "known_error": "It usually reads low, and it failed its check on films. For about 55 bulk oxide glasses at room temperature, it gave a median 0.8 of the measured value, and 0.65 to 1.1 for eight in ten. About a quarter of those were measured as diffusivities, which we multiplied by our own heat capacities. For 19 oxide and nitride films the median was 0.8 too, but that range was 0.5 to 1.6, and it predicted the changes between one laboratory's films no better than assuming none. In–Zn and In–Ga–Zn oxides read 0.45 to 0.75, and no oxide of Hf or Zr could be checked. Other temperatures are nearly unchecked, and the cold values can be much lower still, as Si₃N₄'s was at 100 K.", "at_300_k_w_per_m_k": 1.06, "along_x_y_and_z_at_300_k_w_per_m_k": [1.12, 1.03, 1.04], "by_temperature_w_per_m_k": {"100 K": 0.541, "150 K": 0.76, "200 K": 0.902, "250 K": 0.998, "300 K": 1.06, "400 K": 1.15, "500 K": 1.19, "600 K": 1.22}}, "dielectric_response": {"method": "Perturbation theory in r²SCAN+rVV10 by our DFT code, on a shifted 2×2×2 mesh, with the ions' part from the harmonic modes at Γ. One soft mode can dominate that part in a cell.", "known_error": "These weren't themselves checked against measurements. In 356 oxide cells both constants were a median 2% above those of a method in VASP, whose static constant erred by about 25% against measured oxides. That one was 1.6 to 1.8 times too high for five of nine films with much La or Zr, and only 0.4 to 0.6 of the four highest measured constants, those of Nb₂O₅, SrTa₂O₆, LaLuO₃ and a bismuth borate.", "electronic_dielectric_constant": 2.87, "static_dielectric_constant": 9.64, "mean_born_charges_e": {"Al": 2.5, "Ca": 2.32, "Mg": 1.94, "O": -1.88, "Si": 2.9}}, "run_times": ["r²SCAN+rVV10 relaxation, perturbation theory with a field and Allen–Feldman sums in our DFT code (98 atoms): 480 s on 16 vCPUs (AMD EPYC)."]}